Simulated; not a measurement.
{"formula": "CsRb(BH4)2", "space_group": "R-3m", "property": "Bader charges", "method": {"name": "r²SCAN, with Bader's analysis of the density", "program": "our DFT code", "known_error": "In our tests on over 100 crystals, our DFT code's and VASP's mean charges of an element differed by 0.01 e in the median, and by about 0.3 e at most, in perchlorates, where our DFT code's match a calculation with all the electrons."}, "notes": ["A Bader charge is not an oxidation state: in a salt it's usually smaller, and in an alloy it also counts how the atoms share the space.", "Our own script averages the atoms' charges, and gives any maximum of the density on a bond between two like atoms of a non-metal or metalloid to those atoms.", "The remaining notes are on the crystal's structure and ground state.", "The gap in r²SCAN is typically 20 to 30% too narrow, by our tests."], "values": {"mean_charges_e": {"Cs": 0.86, "Rb": 0.87, "B": 1.8, "H": -0.67}, "mean_basin_volumes_Å3": {"Cs": 38.4, "Rb": 28.8, "B": 4.2, "H": 12.2}}, "structure": {"cell": {"a": 5.059, "c": 24.567}, "sites": [["Cs", "3a", 0, 0, 0], ["Rb", "3b", 0, 0, 0.5], ["B", "6c", 0, 0, 0.2454], ["H", "6c", 0, 0, 0.2954], ["H", "18h", 0.132, 0.868, 0.771]], "relaxed_in": "r²SCAN", "starting_structure": "a calculated one, made by putting other elements into a structure from the Materials Project or the Crystallography Open Database and relaxing it with the learned potential PET-OMat"}, "ground_state": {"method": "r²SCAN", "program": "our DFT code", "energy_above_hull_meV_per_atom": 2, "magnetic_order": "none"}, "notes_on_the_results": {"notes": ["The basins leave out 4% of the cell, where the density is under 0.001 electrons per bohr³."]}, "run_times": {"this_property": ["Our DFT code, r²SCAN single point with Bader charges (12 atoms, 242 k-points): 14 s on 4 vCPUs (Intel Xeon)."]}}